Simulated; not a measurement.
{"formula": "BaCa3S4", "space_group": "P6_3/mmc", "property": "dielectric response", "method": {"name": "r²SCAN perturbation theory for the field, and r²SCAN+rVV10 finite displacements for the vibrations, at 0 K", "program": "dft", "known_error": "In our tests against measurements, in r²SCAN, electronic permittivities of main-group and closed-shell compounds were typically 4% too high (65 crystals), and static ones under 20 were 4% off (85, mostly measured at room temperature)."}, "notes": ["The indices and the reflectance, at normal incidence, hold well below the gap and above the vibrations, and the polarisability is by Clausius and Mossotti's relation. A single permittivity is a mean over directions, and the single index and the reflectance follow from the mean electronic permittivity. The principal indices are listed lowest first, and the birefringence is their spread.", "Tensors have x along a and y in the plane of a and b, and a Born tensor is that of the atom at its site's listed position, with a row for each direction of the field. An element's sites are numbered in the structure's order.", "The listed frequencies are harmonic, at Γ and transverse, with each degenerate set given once. Stability away from Γ wasn't calculated.", "The remaining notes are on the crystal's structure and ground state.", "The gap in r²SCAN+rVV10 is typically 20 to 30% too narrow, by our tests."], "structure": {"cell": {"a": 4.103, "c": 27.334}, "sites": [["Ba", "2c", "1/3", "2/3", 0.25], ["Ca", "2a", 0, 0, 0], ["Ca", "4f", "1/3", "2/3", 0.6179], ["S", "4e", 0, 0, 0.1765], ["S", "4f", "1/3", "2/3", 0.059]], "relaxed_in": "r²SCAN+rVV10", "starting_structure": "a calculated one from the Alexandria database"}, "values": {"static_permittivity": 10.8, "electronic_permittivity": 4.65, "ionic_permittivity": 6.16, "refractive_index": 2.16, "principal_refractive_indices": [2.143, 2.143, 2.186], "birefringence": 0.043, "reflectance_below_the_gap": 0.134, "electronic_polarisability_Å3_per_formula_unit": 26.1, "static_permittivity_tensor": [[10.5, 0, 0], [0, 10.5, 0], [0, 0, 11.5]], "electronic_permittivity_tensor": [[4.59, 0, 0], [0, 4.59, 0], [0, 0, 4.78]], "born_charges_e": [{"site": "Ba", "mean": 2.43, "tensor": [[2.25, 0, 0], [0, 2.25, 0], [0, 0, 2.77]]}, {"site": "Ca1", "mean": 2.37, "tensor": [[2.36, 0, 0], [0, 2.36, 0], [0, 0, 2.4]]}, {"site": "Ca2", "mean": 2.35, "tensor": [[2.35, 0, 0], [0, 2.35, 0], [0, 0, 2.34]]}, {"site": "S1", "mean": -2.38, "tensor": [[-2.3, 0, 0], [0, -2.3, 0], [0, 0, -2.53]]}, {"site": "S2", "mean": -2.37, "tensor": [[-2.36, 0, 0], [0, -2.36, 0], [0, 0, -2.39]]}], "infrared_active_frequencies_cm-1": [79, 122, 145, 206, 210, 221, 250, 312], "permittivity_that_each_adds": [0.03, 0.14, 0.05, 0.44, 1.76, 3.39, 0.34, 0.01], "other_optical_frequencies_cm-1": [41, 49, 61, 82, 96, 114, 137, 158, 185, 191, 197, 200, 215, 217, 221, 223, 268, 277, 307, 327, 328, 335], "highest_polar_longitudinal_frequency_cm-1": 337}, "ground_state": {"method": "r²SCAN+rVV10", "program": "dft", "energy_above_hull_meV_per_atom": 40, "magnetic_order": "none"}, "notes_on_the_results": {"notes": ["Of the 6.16 that the ions add to the mean permittivity, 3.39 comes from the vibration at 221 cm⁻¹ (kinetic energy 57% S and 43% Ca) and 1.76 from that at 210 cm⁻¹ (62% S and 30% Ca). The lowest vibration that adds 0.1 or more is at 122 cm⁻¹ (46% Ba, 32% S and 22% Ca), and adds 0.14. The polar vibrations' mean frequency, weighted by what each adds and taken over inverse squares, is 211 cm⁻¹.", "The lowest optical vibration's kinetic energy is 65% Ba, 22% S and 13% Ca, and the highest one's 55% S and 45% Ca.", "The structure's symmetry forbids piezoelectricity."]}, "run_times": {"this_property": ["r²SCAN+rVV10 finite-difference Γ-point phonons with their ground state (16 atoms, 36 k-points): 46 s on 16 vCPUs (Intel Xeon).", "r²SCAN DFPT permittivity and Born charges with their ground state (16 atoms, 36 k-points, further k-points of its own for the field's response): 18 s on 16 vCPUs (Intel Xeon).", "Together these used 17 vCPU-minutes."]}}